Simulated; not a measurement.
{"formula": "Zn4TeSe3", "space_group": "R3m", "property": "point defect", "of": {"defect": "interstitial Se"}, "method": {"name": "HSE06 supercell at one k-point, with the atoms held where r²SCAN+rVV10 left them after a search in PBEsol, and corrected for its size", "program": "VASP 6.6.1, with our DFT code for the band gap and the permittivities, and pydefect 0.10.1 for the correction", "known_error": "This sort of defect wasn't checked systematically, but donors' levels deeper than 0.1 eV were 0.3 eV from measured ones on average, and anion vacancies' 0.5 eV."}, "notes": ["Charges from 0 to −2 were calculated, in a supercell of 56 atoms whose images lie 10.8 Å apart. There, at one mean-value k-point, away from Γ, VASP relaxed nine defect structures with PBEsol, and then, with r²SCAN+rVV10, the best at each charge that the defect held. A relaxation stops, often at its first step in the second functional, once it is predicted to gain under 4 meV more in the first or 8 meV in the second, and that gain is counted. One that runs out of steps may have up to 50 meV left. The size correction (after Kumagai and Oba) uses a static permittivity of 9.6 to 9.8 by axis.", "Only its likeliest places were calculated, so a lower one may have been missed. Only the nearest neighbours are listed, so longer bonds may be left out.", "The remaining notes are on the crystal's structure and ground state.", "Without spin–orbit coupling, a narrow gap in r²SCAN+rVV10 of a compound of Sb, Te, Hg or Tl can be too wide as well as too narrow.", "With spin–orbit coupling a gap in r²SCAN+rVV10 is usually too narrow, so it needn't be nearer the real one than the gap without."], "values": {"host_band_gap_eV": 1.52, "stable_charges": [0], "further_charges_may_be_stable": true, "transition_levels": []}, "structure": {"cell": {"a": 4.07, "c": 39.843}, "sites": [["Zn", "3a", 0, 0, 0], ["Zn", "3a", 0, 0, 0.2418], ["Zn", "3a", 0, 0, 0.4943], ["Zn", "3a", 0, 0, 0.7469], ["Te", "3a", 0, 0, 0.3077], ["Se", "3a", 0, 0, 0.061], ["Se", "3a", 0, 0, 0.5557], ["Se", "3a", 0, 0, 0.8083]], "relaxed_in": "r²SCAN+rVV10", "starting_structure": "a calculated one from the Alexandria database"}, "ground_state": {"method": "r²SCAN+rVV10", "program": "our DFT code", "energy_above_hull_meV_per_atom": 23, "magnetic_order": "none"}, "notes_on_the_results": {"notes": ["VASP then ran HSE06 on four of the defect's structures and on the perfect cell, with the atoms held. Those are the states that were stable in r²SCAN or might become so, and the hybrid hasn't tested any other charge. The valence-band top is the perfect cell's highest level, moved by r²SCAN's step from its k-point to the true top, and the gap of 1.5 eV is HSE06's by our DFT code. These values leave out spin–orbit coupling, which narrows the ground state's gap by 0.27 eV.", "The defect is neutral at every Fermi level, with no level found in the gap. No positive state was found to be stable in the gap. No negative state was found to be stable in the gap (though the crossing (0/−2) lies only 0.23 eV inside the conduction band).", "Counting from the valence-band top, the study from r²SCAN+rVV10's energies, in the same gap, has no level in the gap.", "At a charge of 0, it has 1 Se at 2.33 Å and 2 Zn at 2.37 to 2.47 Å, and one Se atom has moved 1.3 Å away from it.", "No run was made at a positive charge, since the search stops where PBEsol shows no level of the defect's own for more holes, so such a state isn't ruled out."]}, "run_times": {"this_property": ["Our DFT code, r²SCAN single point, 2 runs (8 atoms): 8 s (64 k-points) and 9 s (256 k-points) on 4 vCPUs.", "Our DFT code, r²SCAN single point with band energies, 3 runs (8 atoms): from 7 s (64 k-points, bands at 3 k-points) to 22 s (64 k-points, bands at 48 k-points) on 4 vCPUs, summing to 36 s.", "Our DFT code, HSE06 single point (8 atoms, 100 k-points): 50 s on 16 vCPUs (AMD EPYC).", "Our DFT code, r²SCAN DFPT Γ-point phonons, permittivity and Born charges with their ground state (8 atoms, 128 k-points, 432-point k-mesh for the density and further k-points of its own for the field's response): 63 s on 16 vCPUs (AMD EPYC).", "pydefect, finite-size charge corrections, 16 runs: 1 to 7 s each on 4 vCPUs (AMD EPYC), summing to 52 s.", "Its runs, timed or not, include those on the perfect crystal, and the semilocal search for the defect's structures."]}}